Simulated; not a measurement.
{"material": "amorphous Si₅₇H₄₃ at 1.769 g/cm³", "nominal_atomic_percent": {"H": 43.0, "Si": 57.0}, "how_its_cells_were_made": "Learned potentials (NEPs) cooled 6 melts of about 144 atoms (starting temperature 2100 to 2400 K) at 4.7 to 320 K/ps, at the stated density. Of several coolings of each, the amorphous one of lowest energy was annealed by the learned potential PET-MAD. The amorphous ones were 6 from NEP89. VASP, in r²SCAN+rVV10 without spin, then relaxed each glass's atoms at 0 K. Springs hindered gas molecules from forming while it was hot. The density is an input. So fast a quench leaves far more dangling bonds than a real film has, and the composition may really crystallise or unmix.", "cell": "Number 1 of 6. One cell's values scatter about the glass's.", "atoms_in_the_cell": {"H": 62, "Si": 82}, "structure": {"method": "A learned potential's quench, last relaxed in r²SCAN+rVV10 by our DFT code.", "cubic_cell_side_angstrom": 13.046, "positions_angstrom": {"H": [[10.75, 2.96, 11.73], [2.32, 0.44, 8.62], [10.34, 12.19, 12.75], [4.73, 4.2, 4.53], [2.35, 2.79, 3.01], [5.2, 4.27, 2.02], [8.22, 6.76, 11.42], [7.24, 8.2, 5.11], [1.99, 3.56, 8.97], [11.81, 9.68, 6.55], [11.43, 5.71, 10.77], [10.97, 8.05, 10.65], [0.94, 1.35, 1.71], [1.12, 4.79, 6.79], [0.62, 11.43, 11.5], [0.74, 2.09, 7.56], [7.45, 3.4, 2.03], [2.3, 0.01, 12.68], [8.09, 0.72, 2.77], [9.76, 9.6, 9.8], [6.8, 8.31, 12.4], [12.53, 0.92, 6.56], [10.77, 5.32, 12.96], [10.41, 12.91, 6.98], [9.56, 7.06, 8.44], [12.37, 3.67, 6.11], [9.03, 0.88, 8.4], [12.66, 3.79, 8.85], [9.85, 11.01, 5.57], [0.26, 11.97, 3.76], [9.52, 3.32, 3.84], [3.55, 5.51, 1.97], [12.33, 10.11, 2.65], [12.6, 3.22, 2.19], [8.75, 12.48, 0.9], [5.97, 5.99, 3.42], [1.78, 1.05, 5.47], [0.77, 4.6, 10.88], [7.02, 6.14, 1.25], [0.98, 11.79, 1.06], [1.26, 8.9, 2.42], [7.25, 1.66, 4.5], [4.87, 1.42, 4.51], [8.91, 0.47, 5.75], [9.57, 2.65, 1.18], [12.02, 11.98, 9.01], [2.9, 12.18, 10.56], [9.55, 11.32, 8.14], [7.39, 5.24, 5.39], [3.42, 1.71, 7.31], [10.92, 7.72, 6.85], [1.0, 5.67, 8.83], [9.96, 10.57, 1.14], [10.06, 9.19, 12.26], [11.33, 12.94, 4.75], [3.59, 4.75, 9.65], [5.41, 0.8, 10.19], [10.43, 4.68, 9.24], [13.02, 2.1, 11.82], [12.65, 9.45, 10.73], [5.0, 7.16, 0.52], [9.03, 4.98, 1.18]], "Si": [[11.6, 0.06, 9.88], [4.43, 0.01, 4.23], [7.14, 5.58, 6.83], [11.56, 9.09, 3.43], [6.32, 8.94, 2.41], [9.42, 9.32, 0.55], [0.39, 1.31, 10.62], [2.74, 3.47, 13.01], [5.87, 8.34, 9.69], [5.75, 13.04, 0.68], [6.28, 11.77, 5.04], [4.77, 10.22, 10.51], [8.77, 10.5, 9.13], [7.69, 12.61, 1.93], [11.21, 4.6, 6.24], [4.86, 11.48, 8.5], [9.64, 2.12, 11.21], [3.84, 2.19, 11.34], [0.25, 6.95, 12.72], [7.06, 9.45, 0.27], [7.02, 6.69, 2.63], [11.61, 6.01, 0.92], [10.32, 4.56, 4.08], [4.08, 4.44, 5.86], [5.77, 2.06, 12.65], [2.02, 8.39, 8.13], [5.62, 10.18, 6.68], [4.9, 4.05, 0.57], [10.39, 7.69, 1.97], [2.82, 9.12, 11.28], [0.27, 6.96, 8.69], [4.5, 2.72, 7.42], [2.29, 9.95, 3.16], [4.16, 8.49, 3.32], [12.22, 4.58, 2.65], [2.79, 12.3, 7.84], [2.77, 6.64, 2.51], [10.06, 3.79, 8.1], [3.77, 0.12, 1.95], [8.47, 3.63, 0.97], [6.64, 1.76, 7.51], [3.99, 7.25, 8.83], [6.73, 4.38, 10.11], [12.08, 7.05, 10.68], [1.08, 11.17, 4.72], [8.73, 8.03, 5.26], [4.41, 8.32, 5.64], [0.85, 10.25, 10.61], [2.39, 11.38, 1.35], [4.96, 6.34, 6.85], [11.66, 12.83, 6.2], [7.87, 12.04, 10.62], [2.42, 0.37, 11.24], [9.92, 12.89, 11.5], [10.17, 1.65, 8.97], [3.28, 6.72, 11.03], [7.58, 10.73, 3.38], [0.72, 2.81, 8.86], [6.81, 6.57, 10.95], [6.35, 0.15, 9.21], [1.28, 10.59, 8.34], [1.88, 8.13, 0.95], [2.28, 1.99, 1.75], [12.05, 6.77, 6.68], [5.11, 6.15, 12.47], [7.25, 9.15, 8.03], [2.53, 12.81, 5.56], [6.17, 11.28, 12.13], [0.03, 7.69, 4.75], [7.67, 3.1, 11.86], [12.78, 10.81, 6.6], [0.9, 5.79, 3.7], [7.45, 0.7, 5.62], [7.73, 3.75, 8.11], [8.51, 7.33, 7.42], [4.53, 3.6, 9.61], [9.61, 10.03, 4.48], [9.13, 6.52, 3.54], [3.53, 9.62, 0.37], [2.12, 7.76, 5.93], [1.63, 5.25, 11.92], [1.96, 5.36, 5.71]]}}, "density": {"method": "It's an input.", "g_per_cm3": 1.77}, "pressure": {"method": "The static pressure at that density, in r²SCAN+rVV10 by our DFT code.", "known_error": "It was within 1.5 GPa of VASP's in 19 films. It depends on the quench, and isn't a prediction of a deposited film's stress.", "gpa": 1.4}, "thermal_conductivity": {"method": "Calculated by the harmonic theory of Allen and Feldman, in r²SCAN+rVV10 without spin, by our plane-wave PAW DFT code. That relaxed the cell's atoms again at its volume, to 0.003 eV/Å, and found its force constants by perturbation theory, at 500 eV and the k-point (¼, ¼, ¼). They were interpolated to 4×4×4 wavevectors, with the long-ranged forces of the Born charges. A mode's diffusivity sums its couplings to the others by the heat flux, and we gave that sum's delta function a Gaussian's standard deviation of 1.1 meV, which is four spacings of the lower half of the modes. The modes have Bose–Einstein statistics, and the structure is frozen at every temperature. Anharmonicity, the long free paths of sound waves, any electrons' heat and a film's interfaces are left out.", "known_error": "It failed its check, and can read far too low. For 17 films of silicon nitride, silicon and carbon at room temperature, it gave a median 0.7 of the measured value, and 0.4 to 1.0 for eight in ten. It told them apart no better than one constant does. Hydrogenated silicon came out at a third of the measured value, and a bulk diamond-like carbon at under a tenth. Three carbon films read 0.8 to 1.5 at room temperature, and 0.4 to 0.9 at 100 K.", "at_300_k_w_per_m_k": 0.432, "along_x_y_and_z_at_300_k_w_per_m_k": [0.418, 0.433, 0.445], "by_temperature_w_per_m_k": {"100 K": 0.27, "150 K": 0.339, "200 K": 0.383, "250 K": 0.412, "300 K": 0.432, "400 K": 0.456, "500 K": 0.469, "600 K": 0.477}}, "dielectric_response": {"method": "Perturbation theory in r²SCAN+rVV10 by our DFT code, on a shifted 2×2×2 mesh, with the ions' part from the harmonic modes at Γ. One soft mode can dominate that part in a cell.", "known_error": "These weren't checked against measurements, and defect levels in a quenched cell's gap can inflate them. In 16 cells the electronic constant was a median 7% above that of a method in VASP, and the static one 11%.", "electronic_dielectric_constant": 7.74, "static_dielectric_constant": 9.02, "mean_born_charges_e": {"H": -0.53, "Si": 0.4}}, "run_times": ["r²SCAN+rVV10 relaxation, perturbation theory with a field and Allen–Feldman sums in our DFT code (144 atoms): 2,460 s on 16 vCPUs (AMD EPYC)."]}